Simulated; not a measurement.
{"formula": "Rh2SiSb", "space_group": "P2_1/m", "property": "orbital make-up of the electronic states", "method": {"name": "r²SCAN, with Löwdin's projections of the states", "program": "our DFT code", "known_error": "In our tests on 61 crystals, our DFT code and VASP agreed within 0.05 eV on a centre and 1 point on a share nine times in ten, but another choice of orbitals often changes a share by 10 to 60% of itself, and typically moves a centre by 0.1 eV, or by 0.3 for an early metal's d and 0.7 for a metal's p."}, "notes": ["Our DFT code projects the states on free atoms' orbitals, made orthogonal by Löwdin's method, and our own script averages over energy, so counts and shares are approximate.", "A shell's centre is the mean energy of the middle 80% of its filled states, over all its element's atoms, and its marks are the means around their 10% and 90% points. Its count includes its share of the bonds, so a formally empty shell has one too.", "Energies are from the Fermi level, and states are counted down to −12 eV, or −17 for Si 3p, Sb 5s and Sb 5p. A shell may have gaps between its marks, so its centre is a mean and needn't be a level. Weight in a distant band can pull a mark far out, and the centre too.", "Densities of states are of both spins, and are converged to about 5%, except beside narrow peaks and in dips. Those at the Fermi level are averaged over about 0.1 eV, so beside a steep edge they take in its tail.", "The rest of the states lies in shells that aren't named, such as most elements' outer s, or in no orbital, as between the atoms. Most metals' empty p shells aren't projected on, so their neighbours' counts and shares take in part of that weight.", "These states are calculated without spin–orbit coupling, which would split Sb 5p."], "values": {"filled_shells": {"Rh 4d": {"electrons_per_atom": 8.4, "centre_eV": -3.07, "lower_mark_eV": -5.5, "upper_mark_eV": -1.3}, "Si 3p": {"electrons_per_atom": 2.6, "centre_eV": -3.98, "lower_mark_eV": -6.9, "upper_mark_eV": -1.1}, "Sb 5s": {"electrons_per_atom": 1.6, "centre_eV": -10.24, "lower_mark_eV": -12.3, "upper_mark_eV": -4.6}, "Sb 5p": {"electrons_per_atom": 3.2, "centre_eV": -4.29, "lower_mark_eV": -7.3, "upper_mark_eV": -1.2}}, "states_at_the_fermi_level_per_eV_per_atom": 0.17, "mean_states_per_eV_per_atom_in_ranges_from_the_fermi_level": {"−1.5 to 0 eV": 0.56, "−0.3 to 0 eV": 0.21, "0 to 0.3 eV": 0.16, "0 to 1.5 eV": 0.34}, "shares_at_the_fermi_level_percent": {"Rh 4d": 50, "Sb 5p": 22, "Si 3p": 16, "Sb 5s": 5, "the rest": 8}, "states_at_the_fermi_level_per_eV_per_atom_of_its_element": {"Rh 4d": 0.17, "Si 3p": 0.11, "Sb 5s": 0.033, "Sb 5p": 0.15}}, "structure": {"cell": {"a": 5.585, "b": 3.671, "c": 6.391, "beta": 89.92}, "sites": [["Rh", "2e", 0.0061, 0.25, 0.2657], ["Rh", "2e", 0.4964, 0.25, 0.1802], ["Si", "2e", 0.8072, 0.25, 0.9246], ["Sb", "2e", 0.2985, 0.25, 0.5871]], "relaxed_in": "r²SCAN", "starting_structure": "a calculated one from the Open Quantum Materials Database"}, "ground_state": {"method": "r²SCAN", "program": "our DFT code", "energy_above_hull_meV_per_atom": 73, "magnetic_order": "none"}, "notes_on_the_results": {"notes": ["Within 1.5 eV of the Fermi level the density of states, per eV and atom and averaged over about 0.1 eV, is highest (1.18) at the lower end of that range. Within 1.5 eV of the Fermi level it is lowest (0.15) at +0.25 eV."]}, "run_times": {"this_property": ["Our DFT code, r²SCAN single point with density of states (8 atoms, 420 k-points, 2,376-point k-mesh for the density of states): 27 s on 16 vCPUs (AMD EPYC)."]}}